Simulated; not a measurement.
{"formula": "Zr2Te3", "space_group": "C2/m", "property": "optical response and colour of a metal", "method": {"name": "r²SCAN+rVV10", "program": "dft", "known_error": "In our tests on 21 metals, its reflectance near 633 nm missed the measured one by 4 percentage points in the median, but by 19 to 28 in copper, TiN and AuAl₂, and in an earlier test by 38 in VN."}, "notes": ["The spectrum is that of independent particles, without local fields or spin–orbit coupling. The free electrons' damping isn't calculated, but taken as 0.1 eV. The transitions between bands are smeared by 0.1 eV, and their lifetimes, which would smooth peaks and dips, are left out.", "A reflectance is a flat surface's at normal incidence, and the colour is that of its mirror reflection in daylight. They and ε are means over polarisations. The film is free-standing and has that mean ε, and the sunlight is AM1.5G. The sphere is far smaller than the wavelength, and a value for a range is a mean over photon energy.", "The lowest plasmon is taken as the first energy at which ε₁ rises through zero with an ε₂ under 2, or under 5 if that zero is sharp. The strongest peak of energy loss can lie far higher. Over 8 eV ε₁ often grazes zero, so the plasmon can be many eV wide, and another zero could have counted. Its energy hasn't been tested against measurement."], "structure": {"cell": {"a": 15.086, "b": 4.038, "c": 10.991, "beta": 122.64}, "sites": [["Zr", "4i", 0.146, 0, 0.3549], ["Zr", "4i", 0.2484, 0, 0.1443], ["Te", "4i", 0.1011, 0, 0.8301], ["Te", "4i", 0.3679, 0, 0.464], ["Te", "4i", 0.3841, 0, 0.8495]], "relaxed_in": "r²SCAN+rVV10", "starting_structure": "a calculated one from the Alexandria database"}, "values": {"unscreened_plasma_energy_of_free_electrons_eV": 1.49, "least_unscreened_plasma_energy_over_polarisations_eV": 1.09, "polarisation_of_plasmon_and_onset": "in the direction in which the crystal conducts best", "lowest_plasmon_eV": 17.87, "interband_onset_eV": null, "reflectance_percent": {"450 nm": 35, "550 nm": 37, "633 nm": 39, "650 nm": 39}, "permittivity_at_633_nm": {"ε1": 4.2, "ε2": 11}, "interband_ε2": {"0.5 eV": 46, "0.75 eV": 31, "1 eV": 18, "1.25 eV": 12, "1.5 eV": 13, "2 eV": 11, "3 eV": 8.5, "5 eV": 8.7}, "colour_CIELAB": {"L*": 67, "a*": 1, "b*": 3, "C*": 3}, "sunlight_absorbed_by_an_opaque_piece_percent": 57, "daylight_through_a_10_nm_film_percent": 40, "width_of_hyperbolic_range_eV": 0.0, "absorption_of_a_small_sphere_in_water_um2_per_um3": {"400 to 700 nm": 16, "700 to 1350 nm": 7.6}, "mean_interband_ε2_from_800_to_2500_nm": 22}, "ground_state": {"method": "r²SCAN+rVV10", "program": "dft", "energy_above_hull_meV_per_atom": 33, "magnetic_order": "none"}, "notes_on_the_results": {"notes": ["The free electrons' plasma energy is 1.49 eV (1.7 at 4° from c, 1.6 along b and 1.1 nearly perpendicular to the bc plane). The plasmon is given for light polarised in the direction in which the crystal conducts best. That polarisation's ε₁ first rises through zero at 0.22 eV, but with an ε₂ of 98 that is too damped to count as a plasmon. The lowest zero that is sharp, or has little loss, is the plasmon at 17.87 eV.", "For light polarised in the direction in which the crystal conducts best, the ε₂ of the transitions between bands is already over 1 at 0.3 eV, the lowest energy that is looked at, so no onset is given. A clear window, in which it stays under 1 just above the plasmon, is looked for only where the plasmon lies under 5 eV.", "The absorption of a small sphere of it in water has no strong, clear peak between 0.5 and 5 eV, but rises to 44 μm² per μm³ by 5 eV. The sphere's plasmon needs ε₁ near −3.5 and a small ε₂.", "From 0.3 eV, the lowest energy that is looked at, to 1.34 eV, ε₁ is negative for one polarisation and positive for another, and that is the widest of several such stretches. But to count as hyperbolic it has to be larger in size than ε₂ in both, and no such range is 0.05 eV wide. Within that stretch it comes nearest at 0.96 eV, where ε is −6.6 + 22i along b and 7.2 + 10i nearly perpendicular to the bc plane.", "The remaining notes are on the crystal's structure and ground state.", "Another structure of this formula, one from the Materials Project in space group R-3, lies 31 meV per atom below the crystal."]}, "run_times": {"this_property": ["r²SCAN+rVV10 single point with independent-particle optics (10 atoms, 216 k-points, 97 empty bands): 36 min on 16 vCPUs (AMD EPYC)."]}}